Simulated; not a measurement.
{"property": "adsorption energy", "adsorbate": "AlMe2Cl", "adsorbate_name": "chlorodimethylaluminium", "adsorbate_formula": "C2H6AlCl", "surface": "a free sheet of graphene", "series": ["Adsorption of compounds of Al on a free sheet of graphene, changing the ligands", "Adsorption of AlMe2Cl on layered materials, changing the material"], "definition": "The energy of the slab with one adsorbate, less those of the relaxed clean slab and the free adsorbate, so that a negative one means binding. It has no zero-point, thermal or spin–orbit term.", "method": "Plane-wave PAW DFT, with a dipole correction and Gaussian smearing of 0.2 eV, extrapolated to none. r²SCAN+rVV10 relaxed the slabs at a cutoff of 570 eV with a shifted 3×3 mesh. rev-vdW-DF2 and RPBE-D3 are self-consistent single points on those structures, at 510 eV. D3 is the dftd3 library's, with zero damping for RPBE. The free adsorbate is in a box, at Γ with 0.01 eV of smearing, relaxed from a conformer that the learned potential OrbMol chose. The DFT code's cutoffs are the middle of a smooth edge, and its single points have its search for lower electronic states. The slab's runs have no spin.", "slab": "The sheet has the bulk crystal's lattice, and one atom is held so that it can't drift. Its cell has 50 C, and one adsorbate on one side, which is 0.77 per nm².", "search": "The learned potential PET-MAD with D3 and another learned potential proposed poses from 240 starts and 48 further moves. DFT took a few steps in 10 trials, and went on to relax 4. The search was for the whole molecule, and didn't look for its reactions, whose products may lie much lower. Starts were put in contact, so a barrier may lie between the gas and a structure here.", "known_errors": "Against 9 measured energies of hydrocarbons, N₂ and CO on graphite or graphene, r²SCAN+rVV10 passed our check. It missed them by 0.01 eV on average (3% of their mean), and changes between like cases by 0.02 eV (7%). The other methods' errors in the energies were 6% in rev-vdW-DF2 and 6% in RPBE-D3. None of those adsorbates had Al or Cl, so this case counts as unchecked. In 76 adsorptions of molecules on silicon and, less often, its oxide and nitride, mostly weak ones, the mean differences from our values corrected to CCSD(T) were 8% (0.05 eV) for r²SCAN+rVV10, 10% for rev-vdW-DF2, 12% for ωB97M-V, 15% for RPBE-D3 and 17% for HSE06-D3. In 70 random cases, two searches that were at least as thorough as this one differed by over 0.05 eV in five (by up to 1.2 eV, or about 50%), and in a sixth only one of them found a minimum with the molecule whole. So a lower structure is missed in a few per cent or more. In 25 cases, 1.3 to 2 times the area moved the energy by 0.02 eV on average (1%), and 0.19 at most. In 27 cases on nine crystalline faces, a slab half as thick again moved it by 0.01 eV on average (1%) and 0.08 at most, but on rutile TiO₂(110) the thickness moved it by up to 0.3 eV (12%).", "notes": ["The energies count from a single molecule, but its vapour can be largely dimers or larger clusters, from which it would bind less strongly."], "adsorption_energy_eV": {"r²SCAN+rVV10": -0.5, "rev-vdW-DF2": -0.48, "RPBE-D3": -0.48}, "agreement": "The 3 functionals agree on the sign. They span 0.02 eV, or 4% of r²SCAN+rVV10's value.", "the_same_from_half_of_[AlMe2Cl]2_eV": {"r²SCAN+rVV10": 0.21, "rev-vdW-DF2": 0.16, "RPBE-D3": 0.1}, "log10_of_the_desorption_rate_per_s": {"about": "Only an estimate, which takes the binding energy for the barrier. Its prefactor of 1e16 per second is assumed, and could be off by two or three powers of ten. Each 0.1 eV of error in the energy is about another, and r²SCAN+rVV10 mostly binds too strongly, so the true rate is probably higher, and may lie outside the range. A reaction may come first.", "150 °C": {"r²SCAN+rVV10": 10, "range_over_the_functionals": [10, 10]}, "300 °C": {"r²SCAN+rVV10": 12, "range_over_the_functionals": [12, 12]}}, "in_r²SCAN+rVV10": {"geometry": {"about": "A bond here is a distance within 0.4 Å of the sum of two covalent radii, or 0.3 Å with H.", "binding": "No atom of it is within bonding distance of the surface, and it has no ordinary hydrogen bond.", "pair_that_comes_nearest_to_a_bond_ang": {"adsorbate Al to surface C": 3.16}, "height_of_its_lowest_Al_over_the_outermost_C_ang": 3.16, "largest_move_in_the_slab_but_for_H_ang": {"C": 0.03}, "shortest_distance_to_its_periodic_images_ang": 7.21}, "parts_of_the_energy_eV": {"straining_the_slab": 0.0, "straining_the_adsorbate": 0.03, "joining_the_two_in_those_shapes": -0.53}, "rVV10's_term_within_the_whole_eV": -0.29, "bader_charges_e": {"net_on_the_adsorbate's_atoms": 0.0}, "dipole_of_the_free_adsorbate_debye": 2.09, "work_function_clean_and_covered_eV": [4.27, 4.5], "structure": {"about": "In Å, from the slab's nearest atom, with z along the outward normal.", "cell_ang": [[12.274, 0.0, 0.0], [-6.137, 10.629, 0.0], [0.0, 0.0, 21.0]], "adsorbate": ["Al -2.42 -0.30 3.17", "C -4.12 -1.22 3.33", "H -4.09 -2.24 2.93", "H -4.94 -0.68 2.85", "H -4.37 -1.30 4.39", "C -0.68 -1.14 3.32", "H -0.43 -1.23 4.39", "H 0.13 -0.56 2.86", "H -0.65 -2.15 2.91", "Cl -2.47 1.81 3.34"], "nearest_atoms_of_the_slab": ["C 0.00 0.00 0.00", "C -4.91 0.00 0.00", "C -4.91 -1.42 0.00", "C -3.68 -2.13 0.00", "C -1.23 -2.13 0.00", "C 0.00 -1.42 0.00", "C -2.46 0.00 0.02", "C -3.68 -3.54 0.01", "C -1.23 -3.54 0.01", "C 1.23 0.71 0.01", "C -2.46 -1.42 0.01", "C -6.14 0.71 0.01", "C -1.23 0.71 0.01", "C -3.68 0.71 0.01", "C -6.14 -2.13 0.00", "C 1.23 -2.13 0.01", "C -2.46 2.83 0.00", "C -3.68 2.13 0.00", "C -1.23 2.13 0.00", "C 0.00 -4.25 0.02", "C -4.91 -4.25 0.01", "C 1.23 -3.54 0.01", "C 2.45 0.00 0.01", "C 2.45 -1.42 0.01", "C -6.14 -3.54 0.01", "C -7.36 0.00 0.01", "C -7.36 -1.42 0.01", "C -2.46 -4.25 0.02"]}}, "orbital_levels_from_the_vacuum_eV": {"about": "An empty level within 1.2 eV of the vacuum is left out.", "r²SCAN+rVV10": {"free_adsorbate": {"highest_filled": -6.88}}}, "runs_below": "They are those on the slab with its adsorbate, and any that ran out of memory. The references' had like inputs, and are left out with their warnings. The first steps were stopped after six on purpose, which the DFT code can call a failure.", "run_times": ["relaxations with a learned potential, and not DFT (60 atoms): 25 s on one shared H100.", "search for poses with the learned potential PET-MAD-S 1.6.0 and D3 (60 atoms): 1,088 s on 16 vCPUs (AMD EPYC).", "r²SCAN+rVV10 first steps from several poses in the DFT code, 3 runs (60 atoms): 249 to 545 s each on 8 vCPUs (AMD EPYC).", "r²SCAN+rVV10 relaxation, 4 runs (60 atoms): 35 to 312 s each on 8 vCPUs (AMD EPYC).", "r²SCAN+rVV10 single point, 3 runs (60 atoms): 42 to 108 s each on 8 vCPUs (AMD EPYC).", "rev-vdW-DF2 and RPBE single points (60 atoms): 46 s on 8 vCPUs (AMD EPYC).", "run in the DFT code that needed more memory: 62 s on 8 vCPUs (AMD EPYC)."]}